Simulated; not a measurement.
{"formula": "CuMnWO6", "space_group": "P4_2nm", "property": "band gap", "method": {"name": "HSE06, without phonons or spin–orbit coupling, but for the values that name the coupling", "program": "dft", "known_error": "In our tests on 44 magnetic insulators of 3d metals, HSE06 missed the measured gap, mostly an edge of absorption, by 0.7 eV on average, and was usually too wide."}, "notes": ["The least direct gap is taken within one spin.", "HSE06's band edges were sought on its k-mesh, at points where the ground state's bands lie at or near their edges, and where its own levels pointed to a narrower gap. So a place that symmetry doesn't fix is usually taken from those bands, and is only rough.", "HSE06 can hold up moments and open a false gap in a compound that is really a metal, as many with one d electron or a mixed valence are.", "That is with the moments along c, and is only an estimate, since a magnet's band edges may be other states in the two methods.", "Coordinates of k are in the reciprocal axes of the conventional cell.", "The remaining notes are on the crystal's structure and ground state.", "r²SCAN binds monovalent Cu in oxides too weakly against divalent Cu and the metal, by about 0.1 eV for each Cu atom in our test against measurement. So it makes Cu₂O unstable against CuO and Cu, though the real one is stable.", "r²SCAN+U can choose the wrong magnetic order, or give one to a crystal that really has none."], "structure": {"cell": {"a": 4.594, "c": 8.765}, "sites": [["Cu", "2a", 0, 0, 0], ["Mn", "2a", 0, 0, 0.331], ["W", "2a", 0, 0, 0.6667], ["O", "4c", 0.1847, 0.1847, 0.4968], ["O", "4c", 0.201, 0.201, 0.1705], ["O", "4c", 0.206, 0.206, 0.8218]], "relaxed_in": "r²SCAN+U (U = 1.7 eV on Mn and 3 eV on W)", "starting_structure": "a calculated one from the Alexandria database"}, "values": {"band_gap_eV": 1.51, "gap_type": "indirect", "valence_top_at": "near k = (0.32, 0.32, 0.48)", "conduction_bottom_at": "Γ", "least_direct_gap_eV": 1.91, "least_direct_gap_at": "near k = (0.32, 0.32, 0.48)", "band_gap_with_spin_orbit_eV": 1.51, "sizes_of_the_largest_moments_within_atomic_spheres_μB": {"Mn": 2.65, "Cu": 0.79}}, "ground_state": {"method": "r²SCAN+U", "program": "dft", "energy_above_hull_meV_per_atom": 56, "band_gap_eV": 0.14, "band_gap_with_spin_orbit_eV": 0.13, "magnetic_order": "ferrimagnetic"}, "notes_on_the_results": {"notes": ["Both edges belong to the majority spin.", "Spin–orbit coupling doesn't change the gap in r²SCAN+U on this structure, and so is taken not to change HSE06's.", "The coupling changes the ground state's gap by at most a third, and on average narrows its direct gaps by under a third of the least one, so the bands are taken not to be inverted by it."]}, "run_times": {"this_property": ["HSE06 single point with band energies, 3 runs (18 atoms, 75 k-points, spin-polarised): from 77 s (bands at 17 k-points) to 80 s (bands at 9 k-points) on 16 vCPUs (AMD EPYC), summing to 3.9 min."]}}